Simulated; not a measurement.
{"formula": "Gd3Tl5", "space_group": "Cmcm", "property": "electric field gradients and quadrupole couplings", "method": {"name": "r²SCAN", "program": "dft", "known_error": "In our tests on 74 crystals, none a known magnet or with a U, 83 quadrupole couplings lay typically 10% from the measured ones, but small ones can be far off, and in four salts with nearly degenerate d orbitals Fe's Mössbauer splittings were mostly 1.6 to 3 times too large."}, "notes": ["The gradients are for atoms at rest. Vzz is the tensor's principal value of largest size. A coupling is the size of eQVzz/h, for the isotope's tabulated quadrupole moment Q (Stone, IAEA, INDC(NDS)-0833, 2021). A site's number counts its element's sites in the structure's order.", "Spin–orbit coupling is left out, which can move the gradients at and beside Gd and Tl. In our tests it moved some heavy elements' by next to nothing, and Bi's in Bi₂Se₃ by over half.", "The gradient at Gd1 and Gd2 is less sure than the known error says: in our tests on three metals, Gd's was 0.4 to 1.6 times the measured one.", "We haven't compared a gradient at Tl1, Tl2 and Tl3 with measurement, so the known error doesn't cover it.", "The gradients are those of the magnetic state, whose order, uneven filling of the orbitals or slight distortion can give a site a gradient or an asymmetry that the structure's symmetry forbids. Where it makes a site's atoms differ, the largest is given. An NQR line leaves out the hyperfine field of that order, which would split it.", "The remaining notes are on the crystal's structure and ground state.", "r²SCAN can choose the wrong magnetic order in a metal."], "caution": "Some of these results are doubtful; see the notes after them.", "values": {"sites": {"Gd1": {"Vzz_1e21_V_per_m2": -1.78, "asymmetry": 0.83, "Vzz_axis": "along a", "isotope": "155Gd", "quadrupole_coupling_size_MHz": 54.8, "highest_NQR_line_MHz": 30.4}, "Gd2": {"Vzz_1e21_V_per_m2": -3.4, "asymmetry": 0.69, "Vzz_axis": "along a", "isotope": "155Gd", "quadrupole_coupling_size_MHz": 104, "highest_NQR_line_MHz": 56.2}, "Tl1": {"Vzz_1e21_V_per_m2": -21.3, "asymmetry": 0.04}, "Tl2": {"Vzz_1e21_V_per_m2": 15.6, "asymmetry": 0.13}, "Tl3": {"Vzz_1e21_V_per_m2": 23.1, "asymmetry": 0.05}}}, "structure": {"cell": {"a": 10.13, "b": 8.196, "c": 10.483}, "sites": [["Gd", "4c", 0, 0.1181, 0.25], ["Gd", "8e", 0.2937, 0, 0], ["Tl", "4c", 0, 0.5031, 0.25], ["Tl", "8f", 0, 0.1967, 0.5412], ["Tl", "8g", 0.2184, 0.7885, 0.25]], "relaxed_in": "r²SCAN", "starting_structure": "a calculated one from the Open Quantum Materials Database"}, "ground_state": {"method": "r²SCAN", "program": "dft", "energy_above_hull_meV_per_atom": 0, "magnetic_order": "antiferromagnetic"}, "notes_on_the_results": {"notes": ["At Tl1, Tl2 and Tl3, a coarser mesh of k-points may change the gradient by up to a quarter, or by 0.04 × 10²¹ V/m² where it is small.", "Where the asymmetry is near 1, Vzz's sign and axis say little."]}, "run_times": {"this_property": ["r²SCAN single point with electric field gradients, 2 runs (32 atoms, spin-polarised): 2.4 min (72 k-points) and 3.5 min (120 k-points) on 16 vCPUs (AMD EPYC)."]}}